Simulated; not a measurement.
{"material": "amorphous Sc₀.₇Al₀.₃O₀.₉₁N₀.₃₉ on GaN", "family": "amorphous insulators on GaN and silicon carbide", "design": {"channel": "GaN", "host": "Sc", "guest": "Al", "share": 0.3, "nitrogen": 0.3}, "what": "one periodic stack of amorphous Sc₀.₇Al₀.₃O₀.₉₁N₀.₃₉ and GaN(0001), with two interfaces", "formula": "Al16Ga120Sc37H18N143O54", "method": "Quenched from the melt with the learned potential PET-MAD, and partly relaxed in r²SCAN with the channel's inner planes held. The barriers use this stack's line-up, HSE06 edges for the channel, and dielectric-dependent PBE0 edges for the vibrating glass. The channel is two mirrored halves, whose backs are capped with hydrogen and face each other across a gap.", "check_against_measurements": {"summary": "Barriers for holes were compared with 18 photoemission values from three groups, mostly of simple oxides on GaN. A change of insulator within one group's values was 0.63 eV off, against 1.03 eV for predicting no change, but among the metal oxides alone it was hardly better than predicting no change. Barriers for electrons failed the same check (1.6 eV off, no better than no change), and oxynitrides, the interface's own dipole and the other properties are unchecked.", "properties": {"barrier for holes": {"bar": "missed, with an error in a change of 0.63 eV, where 0.5 was allowed and predicting no change gives 1.03", "least_change_taken_as_resolved": "0.65 eV"}}, "failed": {"barrier for electrons": "an error in a change of 1.63 eV, against a bar of 0.50 and 1.60 for predicting no change"}}, "known_limit": "Against 12 measured cases on GaN and SiC, ten of this method's conduction edges were within about 0.8 eV, as often high as low. MgO's was about 3 eV too low, and that of an oxide of Al and Ti 1.5 eV too high. So a change in the barrier for electrons between insulators was no better than predicting none.", "caveats": ["By our own rule, a cell is partly crystallised if its cations' strongest Bragg peak is over half a perfect crystal's. Glassy ones have 0.15 to 0.4 of it, and some lie between.", "The hybrid's gaps of these glasses can miss those of real films by about 2 eV either way. Silica's is 9.9 eV against a measured 8.9 (Afanas'ev and Stesmans, 2000), and MgO's barriers on GaN are 2.3 eV for holes and 0.1 for electrons, against a measured 1.2 and 2.8 (Supardan and colleagues, 2019)."], "quench_ps": 13.8, "partly_crystallised": false, "strongest_bragg_peak_of_the_cations": 0.304, "barriers_ev": {"electrons": 1.31, "holes": -0.094}, "r2scan_gap_at_one_k_point_ev": 1.404, "largest_force_left_ev_angstrom": 0.096, "structure_from_learned_potential": {"lattice_angstrom": [[9.567, 5.524, 0.0], [-9.567, 5.524, 0.0], [0.0, 0.0, 46.494]], "sites_fractional": [["Ga", 0.9947, 0.5005, 0.6001], ["Ga", 0.1635, 0.8311, 0.6024], ["Ga", 0.9967, 0.0005, 0.6046], ["Ga", 0.1643, 0.3352, 0.6041], ["Ga", 0.3356, 0.6688, 0.6023], ["Ga", 0.3331, 0.1668, 0.6042], ["Ga", 0.4978, 0.5007, 0.6031], ["Ga", 0.6644, 0.8309, 0.6054], ["Ga", 0.5037, 0.0014, 0.604], ["Ga", 0.6625, 0.3326, 0.6053], ["Ga", 0.829, 0.667, 0.6049], ["Ga", 0.8305, 0.1641, 0.6031], ["N", 0.1653, 0.6668, 0.5887], ["N", 0.3341, 0.9998, 0.591], ["N", 0.1655, 0.1663, 0.5909], ["N", 0.3314, 0.499, 0.5891], ["N", 0.5017, 0.8361, 0.5894], ["N", 0.4969, 0.3326, 0.5901], ["N", 0.6638, 0.6663, 0.5897], ["N", 0.8316, 0.9986, 0.5901], ["N", 0.6663, 0.168, 0.59], ["N", 0.827, 0.4994, 0.5894], ["N", 0.9984, 0.8353, 0.5902], ["N", 0.9957, 0.3317, 0.5894], ["Ga", 0.167, 0.667, 0.5469], ["Ga", 0.334, 0.0002, 0.548], ["Ga", 0.1665, 0.1664, 0.5482], ["Ga", 0.3333, 0.4996, 0.5474], ["Ga", 0.501, 0.834, 0.5477], ["Ga", 0.4999, 0.3334, 0.548], ["Ga", 0.6664, 0.6669, 0.5479], ["Ga", 0.8329, 0.9993, 0.548], ["Ga", 0.6668, 0.1672, 0.5479], ["Ga", 0.8315, 0.4999, 0.5476], ["Ga", 0.9992, 0.8335, 0.5479], ["Ga", 0.9995, 0.3326, 0.5473], ["N", 0.0, 0.5, 0.5338], ["N", 0.1667, 0.8333, 0.5338], ["N", 0.0, 0.0, 0.5338], ["N", 0.1667, 0.3333, 0.5338], ["N", 0.3333, 0.6667, 0.5338], ["N", 0.3333, 0.1667, 0.5338], ["N", 0.5, 0.5, 0.5338], ["N", 0.6667, 0.8333, 0.5338], ["N", 0.5, 0.0, 0.5338], ["N", 0.6667, 0.3333, 0.5338], ["N", 0.8333, 0.6667, 0.5338], ["N", 0.8333, 0.1667, 0.5338], ["Ga", 0.0, 0.5, 0.4917], ["Ga", 0.1667, 0.8333, 0.4917], ["Ga", 0.0, 0.0, 0.4917], ["Ga", 0.1667, 0.3333, 0.4917], ["Ga", 0.3333, 0.6667, 0.4917], ["Ga", 0.3333, 0.1667, 0.4917], ["Ga", 0.5, 0.5, 0.4917], ["Ga", 0.6667, 0.8333, 0.4917], ["Ga", 0.5, 0.0, 0.4917], ["Ga", 0.6667, 0.3333, 0.4917], ["Ga", 0.8333, 0.6667, 0.4917], ["Ga", 0.8333, 0.1667, 0.4917], ["N", 0.1667, 0.6667, 0.478], ["N", 0.3333, 1.0, 0.478], ["N", 0.1667, 0.1667, 0.478], ["N", 0.3333, 0.5, 0.478], ["N", 0.5, 0.8333, 0.478], ["N", 0.5, 0.3333, 0.478], ["N", 0.6667, 0.6667, 0.478], ["N", 0.8333, 1.0, 0.478], ["N", 0.6667, 0.1667, 0.478], ["N", 0.8333, 0.5, 0.478], ["N", 0.0, 0.8333, 0.478], ["N", 1.0, 0.3333, 0.478], ["Ga", 0.1667, 0.6667, 0.4359], ["Ga", 0.3333, 1.0, 0.4359], ["Ga", 0.1667, 0.1667, 0.4359], ["Ga", 0.3333, 0.5, 0.4359], ["Ga", 0.5, 0.8333, 0.4359], ["Ga", 0.5, 0.3333, 0.4359], ["Ga", 0.6667, 0.6667, 0.4359], ["Ga", 0.8333, 1.0, 0.4359], ["Ga", 0.6667, 0.1667, 0.4359], ["Ga", 0.8333, 0.5, 0.4359], ["Ga", 0.0, 0.8333, 0.4359], ["Ga", 1.0, 0.3333, 0.4359], ["N", 0.0, 0.5, 0.4221], ["N", 0.1667, 0.8333, 0.4221], ["N", 0.0, 0.0, 0.4221], ["N", 0.1667, 0.3333, 0.4221], ["N", 0.3333, 0.6667, 0.4221], ["N", 0.3333, 0.1667, 0.4221], ["N", 0.5, 0.5, 0.4221], ["N", 0.6667, 0.8333, 0.4221], ["N", 0.5, 0.0, 0.4221], ["N", 0.6667, 0.3333, 0.4221], ["N", 0.8333, 0.6667, 0.4221], ["N", 0.8333, 0.1667, 0.4221], ["Ga", 0.0, 0.5, 0.38], ["Ga", 0.1667, 0.8333, 0.38], ["Ga", 0.0, 0.0, 0.38], ["Ga", 0.1667, 0.3333, 0.38], ["Ga", 0.3333, 0.6667, 0.38], ["Ga", 0.3333, 0.1667, 0.38], ["Ga", 0.5, 0.5, 0.38], ["Ga", 0.6667, 0.8333, 0.38], ["Ga", 0.5, 0.0, 0.38], ["Ga", 0.6667, 0.3333, 0.38], ["Ga", 0.8333, 0.6667, 0.38], ["Ga", 0.8333, 0.1667, 0.38], ["N", 0.1667, 0.6667, 0.3663], ["N", 0.3333, 1.0, 0.3663], ["N", 0.1667, 0.1667, 0.3663], ["N", 0.3333, 0.5, 0.3663], ["N", 0.5, 0.8333, 0.3663], ["N", 0.5, 0.3333, 0.3663], ["N", 0.6667, 0.6667, 0.3663], ["N", 0.8333, 1.0, 0.3663], ["N", 0.6667, 0.1667, 0.3663], ["N", 0.8333, 0.5, 0.3663], ["N", 0.0, 0.8333, 0.3663], ["N", 1.0, 0.3333, 0.3663], ["H", 0.3333, 1.0, 0.3443], ["H", 0.1667, 0.1667, 0.3443], ["H", 0.3333, 0.5, 0.3443], ["H", 0.5, 0.8333, 0.3443], ["H", 0.6667, 0.6667, 0.3443], ["H", 0.6667, 0.1667, 0.3443], ["H", 0.8333, 0.5, 0.3443], ["H", 0.0, 0.8333, 0.3443], ["H", 1.0, 0.3333, 0.3443], ["Ga", 0.0032, 0.4976, 0.9994], ["Ga", 0.1658, 0.8303, 0.998], ["Ga", 0.9964, 0.9925, 0.0003], ["Ga", 0.1708, 0.3308, 0.0016], ["Ga", 0.3389, 0.6667, 0.998], ["Ga", 0.3319, 0.1638, 0.0009], ["Ga", 0.5021, 0.501, 0.0076], ["Ga", 0.6705, 0.837, 0.0009], ["Ga", 0.5012, 0.0011, 0.0029], ["Ga", 0.6711, 0.333, 0.0009], ["Ga", 0.8401, 0.6665, 0.999], ["Ga", 0.841, 0.1671, 0.9995], ["N", 0.1702, 0.6647, 0.0124], ["N", 0.3316, 0.9981, 0.0142], ["N", 0.1646, 0.1607, 0.0135], ["N", 0.3344, 0.4983, 0.0151], ["N", 0.5024, 0.8341, 0.0145], ["N", 0.5017, 0.3319, 0.0142], ["N", 0.6716, 0.6676, 0.0129], ["N", 0.8378, 0.0017, 0.0147], ["N", 0.674, 0.1681, 0.0137], ["N", 0.8363, 0.4995, 0.0135], ["N", 0.9998, 0.8309, 0.0143], ["N", 0.0048, 0.3332, 0.0142], ["Ga", 0.1673, 0.6668, 0.0549], ["Ga", 0.3321, 0.9987, 0.056], ["Ga", 0.1659, 0.1653, 0.056], ["Ga", 0.3318, 0.5004, 0.0571], ["Ga", 0.4998, 0.8329, 0.0561], ["Ga", 0.5001, 0.3314, 0.057], ["Ga", 0.6697, 0.669, 0.0565], ["Ga", 0.8346, 0.0011, 0.0562], ["Ga", 0.6684, 0.1668, 0.056], ["Ga", 0.8344, 0.5004, 0.0557], ["Ga", 0.0006, 0.8333, 0.0558], ["Ga", 0.0, 0.3334, 0.056], ["N", 0.0, 0.5, 0.0696], ["N", 0.1667, 0.8333, 0.0696], ["N", 0.0, 0.0, 0.0696], ["N", 0.1667, 0.3333, 0.0696], ["N", 0.3333, 0.6667, 0.0696], ["N", 0.3333, 0.1667, 0.0696], ["N", 0.5, 0.5, 0.0696], ["N", 0.6667, 0.8333, 0.0696], ["N", 0.5, 0.0, 0.0696], ["N", 0.6667, 0.3333, 0.0696], ["N", 0.8333, 0.6667, 0.0696], ["N", 0.8333, 0.1667, 0.0696], ["Ga", 0.0, 0.5, 0.1117], ["Ga", 0.1667, 0.8333, 0.1117], ["Ga", 0.0, 0.0, 0.1117], ["Ga", 0.1667, 0.3333, 0.1117], ["Ga", 0.3333, 0.6667, 0.1117], ["Ga", 0.3333, 0.1667, 0.1117], ["Ga", 0.5, 0.5, 0.1117], ["Ga", 0.6667, 0.8333, 0.1117], ["Ga", 0.5, 0.0, 0.1117], ["Ga", 0.6667, 0.3333, 0.1117], ["Ga", 0.8333, 0.6667, 0.1117], ["Ga", 0.8333, 0.1667, 0.1117], ["N", 0.1667, 0.6667, 0.1255], ["N", 0.3333, 1.0, 0.1255], ["N", 0.1667, 0.1667, 0.1255], ["N", 0.3333, 0.5, 0.1255], ["N", 0.5, 0.8333, 0.1255], ["N", 0.5, 0.3333, 0.1255], ["N", 0.6667, 0.6667, 0.1255], ["N", 0.8333, 1.0, 0.1255], ["N", 0.6667, 0.1667, 0.1255], ["N", 0.8333, 0.5, 0.1255], ["N", 0.0, 0.8333, 0.1255], ["N", 1.0, 0.3333, 0.1255], ["Ga", 0.1667, 0.6667, 0.1676], ["Ga", 0.3333, 1.0, 0.1676], ["Ga", 0.1667, 0.1667, 0.1676], ["Ga", 0.3333, 0.5, 0.1676], ["Ga", 0.5, 0.8333, 0.1676], ["Ga", 0.5, 0.3333, 0.1676], ["Ga", 0.6667, 0.6667, 0.1676], ["Ga", 0.8333, 1.0, 0.1676], ["Ga", 0.6667, 0.1667, 0.1676], ["Ga", 0.8333, 0.5, 0.1676], ["Ga", 0.0, 0.8333, 0.1676], ["Ga", 1.0, 0.3333, 0.1676], ["N", 0.0, 0.5, 0.1813], ["N", 0.1667, 0.8333, 0.1813], ["N", 0.0, 0.0, 0.1813], ["N", 0.1667, 0.3333, 0.1813], ["N", 0.3333, 0.6667, 0.1813], ["N", 0.3333, 0.1667, 0.1813], ["N", 0.5, 0.5, 0.1813], ["N", 0.6667, 0.8333, 0.1813], ["N", 0.5, 0.0, 0.1813], ["N", 0.6667, 0.3333, 0.1813], ["N", 0.8333, 0.6667, 0.1813], ["N", 0.8333, 0.1667, 0.1813], ["Ga", 0.0, 0.5, 0.2234], ["Ga", 0.1667, 0.8333, 0.2234], ["Ga", 0.0, 0.0, 0.2234], ["Ga", 0.1667, 0.3333, 0.2234], ["Ga", 0.3333, 0.6667, 0.2234], ["Ga", 0.3333, 0.1667, 0.2234], ["Ga", 0.5, 0.5, 0.2234], ["Ga", 0.6667, 0.8333, 0.2234], ["Ga", 0.5, 0.0, 0.2234], ["Ga", 0.6667, 0.3333, 0.2234], ["Ga", 0.8333, 0.6667, 0.2234], ["Ga", 0.8333, 0.1667, 0.2234], ["N", 0.1667, 0.6667, 0.2372], ["N", 0.3333, 1.0, 0.2372], ["N", 0.1667, 0.1667, 0.2372], ["N", 0.3333, 0.5, 0.2372], ["N", 0.5, 0.8333, 0.2372], ["N", 0.5, 0.3333, 0.2372], ["N", 0.6667, 0.6667, 0.2372], ["N", 0.8333, 1.0, 0.2372], ["N", 0.6667, 0.1667, 0.2372], ["N", 0.8333, 0.5, 0.2372], ["N", 0.0, 0.8333, 0.2372], ["N", 1.0, 0.3333, 0.2372], ["H", 0.3333, 1.0, 0.2591], ["H", 0.1667, 0.1667, 0.2591], ["H", 0.3333, 0.5, 0.2591], ["H", 0.5, 0.8333, 0.2591], ["H", 0.6667, 0.6667, 0.2591], ["H", 0.6667, 0.1667, 0.2591], ["H", 0.8333, 0.5, 0.2591], ["H", 0.0, 0.8333, 0.2591], ["H", 1.0, 0.3333, 0.2591], ["Al", 0.3604, 0.4248, 0.8104], ["O", 0.1557, 0.822, 0.6436], ["Sc", 0.1829, 0.809, 0.8354], ["O", 0.6972, 0.8793, 0.9629], ["Al", 0.7285, 0.6588, 0.7411], ["O", 0.1801, 0.332, 0.9615], ["O", 0.4425, 0.6101, 0.896], ["N", 0.8346, 0.6718, 0.6451], ["O", 0.8922, 0.7631, 0.906], ["O", 0.7861, 0.9983, 0.6928], ["O", 0.8257, 0.1508, 0.6451], ["Sc", 0.1555, 0.1179, 0.9359], ["O", 0.518, 0.0056, 0.6456], ["Sc", 0.3939, 0.9527, 0.7297], ["N", 0.3314, 0.9965, 0.853], ["O", 0.0001, 0.5112, 0.6412], ["N", 0.3291, 0.7707, 0.8138], ["Sc", 0.6182, 0.2969, 0.7291], ["Sc", 0.4821, 0.4963, 0.865], ["Sc", 0.8595, 0.6093, 0.8778], ["O", 0.1401, 0.8322, 0.9602], ["Sc", 0.9819, 0.3836, 0.7714], ["N", 0.0252, 0.3778, 0.8567], ["O", 0.7235, 0.19, 0.8674], ["Sc", 0.3174, 0.9675, 0.8978], ["Sc", 0.6085, 0.275, 0.8828], ["Al", 0.3156, 0.1584, 0.8433], ["O", 0.9792, 0.9724, 0.9583], ["N", 0.4802, 0.3108, 0.8585], ["O", 0.4802, 0.1459, 0.9126], ["O", 0.0178, 0.8106, 0.6886], ["N", 0.9803, 0.758, 0.8482], ["O", 0.606, 0.7043, 0.7565], ["N", 0.0205, 0.5344, 0.8061], ["O", 0.8897, 0.1738, 0.9596], ["O", 0.3356, 0.3077, 0.7475], ["N", 0.3249, 0.4854, 0.6967], ["O", 0.9963, 0.0164, 0.6464], ["O", 0.9679, 0.0956, 0.9085], ["Al", 0.0037, 0.823, 0.9383], ["O", 0.4056, 0.793, 0.7514], ["N", 0.2839, 0.5133, 0.7908], ["O", 0.7731, 0.4679, 0.8381], ["Sc", 0.7603, 0.0396, 0.8799], ["Sc", 0.1393, 0.4694, 0.7135], ["O", 0.6934, 0.4551, 0.9036], ["N", 0.6642, 0.6765, 0.7014], ["N", 0.1461, 0.9701, 0.9123], ["O", 0.3351, 0.1618, 0.6457], ["Sc", 0.8235, 0.3368, 0.6657], ["O", 0.6877, 0.0134, 0.745], ["O", 0.0274, 0.2697, 0.7412], ["Al", 0.6638, 0.9853, 0.6627], ["O", 0.4932, 0.4988, 0.6445], ["N", 0.498, 0.3312, 0.6939], ["O", 0.2893, 0.4165, 0.8476], ["O", 0.9748, 0.3039, 0.6883], ["Sc", 0.612, 0.8346, 0.7241], ["O", 0.5529, 0.8618, 0.8611], ["Sc", 0.1483, 0.1924, 0.7321], ["Sc", 0.0028, 0.6617, 0.7211], ["O", 0.5003, 0.0225, 0.9632], ["Sc", 0.4615, 0.7127, 0.7845], ["Al", 0.3435, 0.1787, 0.7695], ["Al", 0.0757, 0.8747, 0.7626], ["Al", 0.8394, 0.011, 0.9405], ["N", 0.3853, 0.6673, 0.9598], ["O", 0.2265, 0.6548, 0.8686], ["O", 0.6193, 0.9148, 0.8047], ["Sc", 0.8255, 0.4902, 0.938], ["Sc", 0.5182, 0.8668, 0.9429], ["N", 0.6624, 0.8314, 0.646], ["Sc", 0.6691, 0.8093, 0.8324], ["Sc", 0.3332, 0.8297, 0.6648], ["N", 0.6506, 0.3218, 0.6459], ["N", 0.3616, 0.2534, 0.8061], ["O", 0.1543, 0.1251, 0.8589], ["Sc", 0.4897, 0.9617, 0.83], ["O", 0.148, 0.6266, 0.6851], ["O", 0.6388, 0.4736, 0.7464], ["N", 0.1367, 0.4094, 0.9121], ["Sc", 0.1622, 0.9933, 0.6697], ["Al", 0.1635, 0.5188, 0.6544], ["O", 0.1555, 0.0565, 0.7609], ["O", 0.6537, 0.3243, 0.9607], ["Sc", 0.822, 0.1692, 0.7191], ["Al", 0.4035, 0.7377, 0.8819], ["Sc", 0.915, 0.6415, 0.8086], ["O", 0.8605, 0.6617, 0.9593], ["O", 0.9652, 0.5456, 0.9029], ["Al", 0.495, 0.1845, 0.6684], ["O", 0.6719, 0.194, 0.6953], ["N", 0.1499, 0.343, 0.6447], ["Al", 0.0028, 0.1827, 0.6627], ["O", 0.5967, 0.1747, 0.8145], ["N", 0.3301, 0.667, 0.6427], ["Sc", 0.4885, 0.6622, 0.6673], ["N", 0.5536, 0.5866, 0.8253], ["Sc", 0.1919, 0.5387, 0.8275], ["N", 0.0744, 0.5516, 0.7441], ["N", 0.9046, 0.7269, 0.7544], ["Sc", 0.3199, 0.3363, 0.6672], ["O", 0.8298, 0.9317, 0.8571], ["O", 0.8604, 0.2244, 0.7997], ["O", 0.9726, 0.4501, 0.9602], ["Sc", 0.1161, 0.2786, 0.8737], ["Sc", 0.6758, 0.1228, 0.7788], ["Sc", 0.5756, 0.3465, 0.8189], ["Al", 0.9871, 0.6653, 0.661], ["Sc", 0.002, 0.9292, 0.8759], ["O", 0.3457, 0.1784, 0.9607], ["Sc", 0.4712, 0.466, 0.722], ["O", 0.1123, 0.817, 0.7951], ["O", 0.4954, 0.8479, 0.6911], ["Sc", 0.8536, 0.3287, 0.8333], ["Sc", 0.8206, 0.8256, 0.67], ["Sc", 0.3298, 0.5135, 0.9331], ["Sc", 0.6663, 0.4991, 0.6676], ["Al", 0.0839, 0.5044, 0.8871], ["O", 0.8596, 0.5192, 0.6887], ["O", 0.7843, 0.2905, 0.7504], ["O", 0.1892, 0.8394, 0.7407], ["O", 0.351, 0.0124, 0.6882], ["Al", 0.0316, 0.338, 0.9454], ["O", 0.1351, 0.1555, 0.6893], ["O", 0.6936, 0.9792, 0.9176], ["N", 0.4712, 0.1282, 0.7547], ["Al", 0.4974, 0.1716, 0.9492], ["O", 0.3915, 0.8403, 0.909], ["Sc", 0.2002, 0.7023, 0.7735]]}, "structure_after_r2scan": {"lattice_angstrom": [[9.567, 5.524, 0.0], [-9.567, 5.524, 0.0], [0.0, 0.0, 46.494]], "sites_fractional": [["Ga", 0.9947, 0.5012, 0.6002], ["Ga", 0.1631, 0.8316, 0.6024], ["Ga", 0.9966, 0.0006, 0.6045], ["Ga", 0.1622, 0.3339, 0.6044], ["Ga", 0.3348, 0.6682, 0.6028], ["Ga", 0.3325, 0.1673, 0.604], ["Ga", 0.4969, 0.5011, 0.6034], ["Ga", 0.6645, 0.8318, 0.6056], ["Ga", 0.5034, 0.0013, 0.6037], ["Ga", 0.6615, 0.3329, 0.6052], ["Ga", 0.8284, 0.6675, 0.605], ["Ga", 0.83, 0.1661, 0.6025], ["N", 0.1652, 0.6673, 0.5887], ["N", 0.3337, 0.0002, 0.5909], ["N", 0.165, 0.1664, 0.5906], ["N", 0.3303, 0.4985, 0.5893], ["N", 0.501, 0.8354, 0.5894], ["N", 0.4961, 0.3334, 0.59], ["N", 0.663, 0.6665, 0.5898], ["N", 0.8315, 0.9997, 0.59], ["N", 0.6649, 0.1684, 0.5896], ["N", 0.827, 0.4999, 0.5894], ["N", 0.9981, 0.8354, 0.59], ["N", 0.9957, 0.3331, 0.589], ["Ga", 0.1671, 0.667, 0.5471], ["Ga", 0.3339, 0.0003, 0.5481], ["Ga", 0.1664, 0.1666, 0.5483], ["Ga", 0.3331, 0.4996, 0.5478], ["Ga", 0.5009, 0.8338, 0.5478], ["Ga", 0.4998, 0.3337, 0.548], ["Ga", 0.6663, 0.667, 0.5481], ["Ga", 0.8329, 0.9993, 0.548], ["Ga", 0.6665, 0.1673, 0.5478], ["Ga", 0.8315, 0.5, 0.5478], ["Ga", 0.9991, 0.8335, 0.548], ["Ga", 0.9997, 0.3329, 0.5474], ["N", 0.0, 0.5, 0.5338], ["N", 0.1667, 0.8333, 0.5338], ["N", 0.0, 0.0, 0.5338], ["N", 0.1667, 0.3333, 0.5338], ["N", 0.3333, 0.6667, 0.5338], ["N", 0.3333, 0.1667, 0.5338], ["N", 0.5, 0.5, 0.5338], ["N", 0.6667, 0.8333, 0.5338], ["N", 0.5, 0.0, 0.5338], ["N", 0.6667, 0.3333, 0.5338], ["N", 0.8333, 0.6667, 0.5338], ["N", 0.8333, 0.1667, 0.5338], ["Ga", 0.0, 0.5, 0.4917], ["Ga", 0.1667, 0.8333, 0.4917], ["Ga", 0.0, 0.0, 0.4917], ["Ga", 0.1667, 0.3333, 0.4917], ["Ga", 0.3333, 0.6667, 0.4917], ["Ga", 0.3333, 0.1667, 0.4917], ["Ga", 0.5, 0.5, 0.4917], ["Ga", 0.6667, 0.8333, 0.4917], ["Ga", 0.5, 0.0, 0.4917], ["Ga", 0.6667, 0.3333, 0.4917], ["Ga", 0.8333, 0.6667, 0.4917], ["Ga", 0.8333, 0.1667, 0.4917], ["N", 0.1667, 0.6667, 0.478], ["N", 0.3333, 1.0, 0.478], ["N", 0.1667, 0.1667, 0.478], ["N", 0.3333, 0.5, 0.478], ["N", 0.5, 0.8333, 0.478], ["N", 0.5, 0.3333, 0.478], ["N", 0.6667, 0.6667, 0.478], ["N", 0.8333, 1.0, 0.478], ["N", 0.6667, 0.1667, 0.478], ["N", 0.8333, 0.5, 0.478], ["N", 0.0, 0.8333, 0.478], ["N", 1.0, 0.3333, 0.478], ["Ga", 0.1667, 0.6667, 0.4359], ["Ga", 0.3333, 1.0, 0.4359], ["Ga", 0.1667, 0.1667, 0.4359], ["Ga", 0.3333, 0.5, 0.4359], ["Ga", 0.5, 0.8333, 0.4359], ["Ga", 0.5, 0.3333, 0.4359], ["Ga", 0.6667, 0.6667, 0.4359], ["Ga", 0.8333, 1.0, 0.4359], ["Ga", 0.6667, 0.1667, 0.4359], ["Ga", 0.8333, 0.5, 0.4359], ["Ga", 0.0, 0.8333, 0.4359], ["Ga", 1.0, 0.3333, 0.4359], ["N", 0.0, 0.5, 0.4221], ["N", 0.1667, 0.8333, 0.4221], ["N", 0.0, 0.0, 0.4221], ["N", 0.1667, 0.3333, 0.4221], ["N", 0.3333, 0.6667, 0.4221], ["N", 0.3333, 0.1667, 0.4221], ["N", 0.5, 0.5, 0.4221], ["N", 0.6667, 0.8333, 0.4221], ["N", 0.5, 0.0, 0.4221], ["N", 0.6667, 0.3333, 0.4221], ["N", 0.8333, 0.6667, 0.4221], ["N", 0.8333, 0.1667, 0.4221], ["Ga", 0.0, 0.5, 0.38], ["Ga", 0.1667, 0.8333, 0.38], ["Ga", 0.0, 0.0, 0.38], ["Ga", 0.1667, 0.3333, 0.38], ["Ga", 0.3333, 0.6667, 0.38], ["Ga", 0.3333, 0.1667, 0.38], ["Ga", 0.5, 0.5, 0.38], ["Ga", 0.6667, 0.8333, 0.38], ["Ga", 0.5, 0.0, 0.38], ["Ga", 0.6667, 0.3333, 0.38], ["Ga", 0.8333, 0.6667, 0.38], ["Ga", 0.8333, 0.1667, 0.38], ["N", 0.1667, 0.6667, 0.3663], ["N", 0.3333, 1.0, 0.3663], ["N", 0.1667, 0.1667, 0.3663], ["N", 0.3333, 0.5, 0.3663], ["N", 0.5, 0.8333, 0.3663], ["N", 0.5, 0.3333, 0.3663], ["N", 0.6667, 0.6667, 0.3663], ["N", 0.8333, 1.0, 0.3663], ["N", 0.6667, 0.1667, 0.3663], ["N", 0.8333, 0.5, 0.3663], ["N", 0.0, 0.8333, 0.3663], ["N", 1.0, 0.3333, 0.3663], ["H", 0.3333, 1.0, 0.3443], ["H", 0.1667, 0.1667, 0.3443], ["H", 0.3333, 0.5, 0.3443], ["H", 0.5, 0.8333, 0.3443], ["H", 0.6667, 0.6667, 0.3443], ["H", 0.6667, 0.1667, 0.3443], ["H", 0.8333, 0.5, 0.3443], ["H", 0.0, 0.8333, 0.3443], ["H", 1.0, 0.3333, 0.3443], ["Ga", 0.0034, 0.4948, 0.9974], ["Ga", 0.1653, 0.8321, 0.9968], ["Ga", 0.9951, 0.9926, 0.0003], ["Ga", 0.1709, 0.3325, 0.0002], ["Ga", 0.3394, 0.6687, 0.997], ["Ga", 0.3326, 0.1647, 0.0009], ["Ga", 0.502, 0.5019, 0.0067], ["Ga", 0.6702, 0.8378, 0.0006], ["Ga", 0.5014, 0.0023, 0.0023], ["Ga", 0.671, 0.3337, 0.0003], ["Ga", 0.841, 0.6673, 0.9981], ["Ga", 0.8405, 0.1688, 0.0009], ["N", 0.1687, 0.6652, 0.0113], ["N", 0.3316, 0.9983, 0.014], ["N", 0.1646, 0.1622, 0.013], ["N", 0.3343, 0.4993, 0.0145], ["N", 0.5025, 0.8353, 0.0143], ["N", 0.5024, 0.3334, 0.0141], ["N", 0.6725, 0.6683, 0.0126], ["N", 0.8371, 0.0015, 0.0151], ["N", 0.6727, 0.1692, 0.0141], ["N", 0.8378, 0.4998, 0.0126], ["N", 0.9999, 0.8313, 0.014], ["N", 0.007, 0.3352, 0.0143], ["Ga", 0.1668, 0.6666, 0.0541], ["Ga", 0.3318, 0.9984, 0.0557], ["Ga", 0.1656, 0.1657, 0.0556], ["Ga", 0.3315, 0.5003, 0.0565], ["Ga", 0.4997, 0.8331, 0.0558], ["Ga", 0.5004, 0.3319, 0.0566], ["Ga", 0.6699, 0.669, 0.056], ["Ga", 0.8344, 0.0007, 0.0563], ["Ga", 0.6679, 0.1669, 0.056], ["Ga", 0.835, 0.5005, 0.0551], ["Ga", 0.0006, 0.8332, 0.0555], ["Ga", 0.0009, 0.3344, 0.0558], ["N", 0.0, 0.5, 0.0696], ["N", 0.1667, 0.8333, 0.0696], ["N", 0.0, 0.0, 0.0696], ["N", 0.1667, 0.3333, 0.0696], ["N", 0.3333, 0.6667, 0.0696], ["N", 0.3333, 0.1667, 0.0696], ["N", 0.5, 0.5, 0.0696], ["N", 0.6667, 0.8333, 0.0696], ["N", 0.5, 0.0, 0.0696], ["N", 0.6667, 0.3333, 0.0696], ["N", 0.8333, 0.6667, 0.0696], ["N", 0.8333, 0.1667, 0.0696], ["Ga", 0.0, 0.5, 0.1117], ["Ga", 0.1667, 0.8333, 0.1117], ["Ga", 0.0, 0.0, 0.1117], ["Ga", 0.1667, 0.3333, 0.1117], ["Ga", 0.3333, 0.6667, 0.1117], ["Ga", 0.3333, 0.1667, 0.1117], ["Ga", 0.5, 0.5, 0.1117], ["Ga", 0.6667, 0.8333, 0.1117], ["Ga", 0.5, 0.0, 0.1117], ["Ga", 0.6667, 0.3333, 0.1117], ["Ga", 0.8333, 0.6667, 0.1117], ["Ga", 0.8333, 0.1667, 0.1117], ["N", 0.1667, 0.6667, 0.1255], ["N", 0.3333, 1.0, 0.1255], ["N", 0.1667, 0.1667, 0.1255], ["N", 0.3333, 0.5, 0.1255], ["N", 0.5, 0.8333, 0.1255], ["N", 0.5, 0.3333, 0.1255], ["N", 0.6667, 0.6667, 0.1255], ["N", 0.8333, 1.0, 0.1255], ["N", 0.6667, 0.1667, 0.1255], ["N", 0.8333, 0.5, 0.1255], ["N", 0.0, 0.8333, 0.1255], ["N", 1.0, 0.3333, 0.1255], ["Ga", 0.1667, 0.6667, 0.1676], ["Ga", 0.3333, 1.0, 0.1676], ["Ga", 0.1667, 0.1667, 0.1676], ["Ga", 0.3333, 0.5, 0.1676], ["Ga", 0.5, 0.8333, 0.1676], ["Ga", 0.5, 0.3333, 0.1676], ["Ga", 0.6667, 0.6667, 0.1676], ["Ga", 0.8333, 1.0, 0.1676], ["Ga", 0.6667, 0.1667, 0.1676], ["Ga", 0.8333, 0.5, 0.1676], ["Ga", 0.0, 0.8333, 0.1676], ["Ga", 1.0, 0.3333, 0.1676], ["N", 0.0, 0.5, 0.1813], ["N", 0.1667, 0.8333, 0.1813], ["N", 0.0, 0.0, 0.1813], ["N", 0.1667, 0.3333, 0.1813], ["N", 0.3333, 0.6667, 0.1813], ["N", 0.3333, 0.1667, 0.1813], ["N", 0.5, 0.5, 0.1813], ["N", 0.6667, 0.8333, 0.1813], ["N", 0.5, 0.0, 0.1813], ["N", 0.6667, 0.3333, 0.1813], ["N", 0.8333, 0.6667, 0.1813], ["N", 0.8333, 0.1667, 0.1813], ["Ga", 0.0, 0.5, 0.2234], ["Ga", 0.1667, 0.8333, 0.2234], ["Ga", 0.0, 0.0, 0.2234], ["Ga", 0.1667, 0.3333, 0.2234], ["Ga", 0.3333, 0.6667, 0.2234], ["Ga", 0.3333, 0.1667, 0.2234], ["Ga", 0.5, 0.5, 0.2234], ["Ga", 0.6667, 0.8333, 0.2234], ["Ga", 0.5, 0.0, 0.2234], ["Ga", 0.6667, 0.3333, 0.2234], ["Ga", 0.8333, 0.6667, 0.2234], ["Ga", 0.8333, 0.1667, 0.2234], ["N", 0.1667, 0.6667, 0.2372], ["N", 0.3333, 1.0, 0.2372], ["N", 0.1667, 0.1667, 0.2372], ["N", 0.3333, 0.5, 0.2372], ["N", 0.5, 0.8333, 0.2372], ["N", 0.5, 0.3333, 0.2372], ["N", 0.6667, 0.6667, 0.2372], ["N", 0.8333, 1.0, 0.2372], ["N", 0.6667, 0.1667, 0.2372], ["N", 0.8333, 0.5, 0.2372], ["N", 0.0, 0.8333, 0.2372], ["N", 1.0, 0.3333, 0.2372], ["H", 0.3333, 1.0, 0.2591], ["H", 0.1667, 0.1667, 0.2591], ["H", 0.3333, 0.5, 0.2591], ["H", 0.5, 0.8333, 0.2591], ["H", 0.6667, 0.6667, 0.2591], ["H", 0.6667, 0.1667, 0.2591], ["H", 0.8333, 0.5, 0.2591], ["H", 0.0, 0.8333, 0.2591], ["H", 1.0, 0.3333, 0.2591], ["Al", 0.2958, 0.3826, 0.8063], ["O", 0.1561, 0.8239, 0.6434], ["Sc", 0.1702, 0.8102, 0.8356], ["O", 0.6966, 0.8806, 0.9627], ["Al", 0.7191, 0.6567, 0.7418], ["O", 0.1854, 0.3336, 0.9599], ["O", 0.4367, 0.6187, 0.8933], ["N", 0.8344, 0.6735, 0.6452], ["O", 0.8819, 0.7779, 0.9054], ["O", 0.8254, 0.0326, 0.6874], ["O", 0.8218, 0.1583, 0.6434], ["Sc", 0.1576, 0.1218, 0.9376], ["O", 0.5169, 0.002, 0.6446], ["Sc", 0.3832, 0.9529, 0.7289], ["N", 0.3198, 0.0004, 0.8525], ["O", 0.9986, 0.5131, 0.6412], ["N", 0.3192, 0.7678, 0.8136], ["Sc", 0.6159, 0.2953, 0.7288], ["Sc", 0.4638, 0.5101, 0.8594], ["Sc", 0.8517, 0.6234, 0.8789], ["O", 0.1416, 0.8444, 0.959], ["Sc", 0.9853, 0.3879, 0.7721], ["N", 0.0141, 0.3937, 0.8583], ["O", 0.7091, 0.2066, 0.8658], ["Sc", 0.3081, 0.9697, 0.8977], ["Sc", 0.5934, 0.284, 0.8821], ["Al", 0.3038, 0.1623, 0.8439], ["O", 0.9753, 0.9727, 0.9587], ["N", 0.471, 0.3236, 0.8561], ["O", 0.4714, 0.1502, 0.9121], ["O", 0.0157, 0.8118, 0.6885], ["N", 0.9663, 0.7679, 0.847], ["O", 0.5844, 0.6842, 0.7578], ["N", 0.0101, 0.5382, 0.8062], ["O", 0.8854, 0.1747, 0.9625], ["O", 0.3273, 0.309, 0.7479], ["N", 0.324, 0.4884, 0.6966], ["O", 0.9973, 0.0139, 0.6456], ["O", 0.9973, 0.1532, 0.9176], ["Al", 0.9988, 0.8275, 0.9374], ["O", 0.4032, 0.7932, 0.7514], ["N", 0.2516, 0.5009, 0.7889], ["O", 0.7556, 0.4753, 0.8322], ["Sc", 0.7246, 0.0451, 0.8787], ["Sc", 0.138, 0.4743, 0.7141], ["O", 0.7017, 0.458, 0.9035], ["N", 0.6592, 0.6787, 0.7022], ["N", 0.1365, 0.9762, 0.911], ["O", 0.333, 0.1637, 0.6453], ["Sc", 0.8222, 0.3392, 0.6654], ["O", 0.6969, 0.0103, 0.7437], ["O", 0.0268, 0.2755, 0.7406], ["Al", 0.6673, 0.9915, 0.6624], ["O", 0.4917, 0.5009, 0.6445], ["N", 0.4953, 0.3319, 0.6939], ["O", 0.2667, 0.4131, 0.844], ["O", 0.9777, 0.318, 0.6878], ["Sc", 0.5795, 0.8191, 0.7287], ["O", 0.5475, 0.8787, 0.8597], ["Sc", 0.1424, 0.1933, 0.7312], ["Sc", 0.9928, 0.6595, 0.7213], ["O", 0.5021, 0.025, 0.9627], ["Sc", 0.4502, 0.6946, 0.7891], ["Al", 0.3315, 0.1725, 0.7681], ["Al", 0.068, 0.8743, 0.7624], ["Al", 0.8421, 0.0199, 0.9425], ["N", 0.3894, 0.6726, 0.959], ["O", 0.222, 0.6727, 0.8682], ["O", 0.612, 0.9238, 0.8031], ["Sc", 0.832, 0.4903, 0.9379], ["Sc", 0.5226, 0.8721, 0.9421], ["N", 0.6642, 0.8347, 0.6461], ["Sc", 0.6804, 0.8397, 0.8317], ["Sc", 0.335, 0.8315, 0.6645], ["N", 0.6465, 0.323, 0.6457], ["N", 0.3371, 0.2406, 0.805], ["O", 0.1461, 0.1367, 0.8597], ["Sc", 0.4755, 0.9651, 0.8276], ["O", 0.1452, 0.6299, 0.6852], ["O", 0.6363, 0.4709, 0.7465], ["N", 0.1416, 0.4317, 0.9111], ["Sc", 0.1602, 0.9946, 0.6693], ["Al", 0.1582, 0.5147, 0.6553], ["O", 0.1457, 0.0542, 0.7588], ["O", 0.6536, 0.3254, 0.9602], ["Sc", 0.8244, 0.1745, 0.7188], ["Al", 0.4002, 0.7492, 0.8805], ["Sc", 0.9042, 0.6455, 0.8061], ["O", 0.8629, 0.6638, 0.9584], ["O", 0.9744, 0.5789, 0.9037], ["Al", 0.4905, 0.1886, 0.6685], ["O", 0.6722, 0.1939, 0.6947], ["N", 0.1418, 0.3378, 0.6448], ["Al", 0.9878, 0.1729, 0.6643], ["O", 0.5842, 0.173, 0.8115], ["N", 0.3271, 0.6645, 0.6431], ["Sc", 0.4907, 0.6651, 0.6681], ["N", 0.5467, 0.6337, 0.825], ["Sc", 0.1791, 0.544, 0.828], ["N", 0.0669, 0.5538, 0.7441], ["N", 0.895, 0.7261, 0.7558], ["Sc", 0.3129, 0.3366, 0.667], ["O", 0.8348, 0.9712, 0.8595], ["O", 0.8588, 0.2293, 0.8007], ["O", 0.974, 0.443, 0.9583], ["Sc", 0.1014, 0.2875, 0.875], ["Sc", 0.6801, 0.1191, 0.7786], ["Sc", 0.5608, 0.3386, 0.8157], ["Al", 0.9886, 0.6677, 0.6614], ["Sc", 0.9958, 0.9368, 0.874], ["O", 0.3479, 0.1803, 0.961], ["Sc", 0.4669, 0.4646, 0.7222], ["O", 0.1088, 0.8215, 0.7949], ["O", 0.504, 0.857, 0.6909], ["Sc", 0.8484, 0.3451, 0.8324], ["Sc", 0.8224, 0.8295, 0.6705], ["Sc", 0.3282, 0.5196, 0.9315], ["Sc", 0.6651, 0.5009, 0.6677], ["Al", 0.0831, 0.5253, 0.8879], ["O", 0.8561, 0.5208, 0.6885], ["O", 0.7816, 0.2863, 0.7501], ["O", 0.1803, 0.8376, 0.7403], ["O", 0.3505, 0.0148, 0.6875], ["Al", 0.0288, 0.3184, 0.9416], ["O", 0.1355, 0.156, 0.6889], ["O", 0.7062, 0.9957, 0.9181], ["N", 0.4608, 0.1272, 0.753], ["Al", 0.4975, 0.1732, 0.9488], ["O", 0.3999, 0.8548, 0.9082], ["Sc", 0.1985, 0.706, 0.773]]}, "definitions": "The barrier for holes is the channel's valence edge less the insulator's, and that for electrons is the insulator's conduction edge less the channel's. By our own rule, the glass's valence edge passes over one filled level for every 20 anions, which in oxides usually puts it 0.2 to 0.7 eV under the highest, and with nitrogen can put it further. Its conduction edge passes over up to as many empty levels that are spread over fewer than ten atoms.", "run_times": ["r²SCAN and HSE06 on the channel's crystal (4 atoms): 11 s on 16 vCPUs (Intel Xeon).", "melt, quench and vibrations of the glass with PET-MAD, 6 runs (115 atoms): 3,488 to 3,741 s each on 4 vCPUs (AMD EPYC).", "r²SCAN relaxation of the glass in the DFT code, 6 runs (115 atoms): 104 to 946 s each on 16 vCPUs (AMD EPYC, Intel Xeon).", "levels of the glass in the DFT code, once with HSE06 and twice with dielectric-dependent PBE0, 6 runs (115 atoms): 232 to 732 s each on 16 vCPUs (AMD EPYC, Intel Xeon).", "melt and quench of the insulator on the channel with PET-MAD, 10 runs (298 atoms): 1,463 to 2,697 s each on 16 vCPUs (AMD EPYC).", "r²SCAN relaxation of the stack in the DFT code, 10 runs (388 atoms): 318 to 894 s each on 16 vCPUs (AMD EPYC, Intel Xeon)."]}